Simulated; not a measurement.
{"formula": "Ag2MgSnS4", "space_group": "P-42m", "property": "point defect", "of": {"defect": "Al on Sn's site"}, "method": {"name": "HSE06 supercell at one k-point, with the atoms held where r²SCAN left them after a search in PBEsol, and corrected for its size", "program": "VASP 6.6.1, with our DFT code for the band gap and the permittivities, and pydefect 0.10.1 for the correction"}, "notes": ["Charges from +1 to −1 were calculated, in a supercell of 48 atoms whose images lie 10.0 Å apart. There, at one mean-value k-point, away from Γ, VASP relaxed nine defect structures with PBEsol, and then, with r²SCAN, the best at each charge that the defect held. A relaxation stops, often at its first step in the second functional, once it is predicted to gain under 4 meV more in the first or 8 meV in the second, and that gain is counted. One that runs out of steps may have up to 50 meV left. The size correction (after Kumagai and Oba) uses a static permittivity of 8.3 to 8.6 by axis.", "Only the nearest neighbours are listed, so longer bonds may be left out.", "The remaining notes are on the crystal's structure and ground state.", "r²SCAN puts Cu's and Ag's filled d levels too high, so such a compound's gap is typically 0.6 to 1.1 eV too narrow, and can close."], "caution": "Some of these results are doubtful; see the notes after them.", "values": {"host_band_gap_eV": 1.59, "stable_charges": [0, -1], "transition_levels": [{"charges": "0/-1", "above_valence_band_eV": null, "below_conduction_band_eV": null}]}, "structure": {"cell": {"a": 5.65, "c": 5.98}, "sites": [["Ag", "2e", 0.5, 0, 0], ["Mg", "1b", 0.5, 0.5, 0.5], ["Sn", "1c", 0, 0, 0.5], ["S", "4n", 0.2471, 0.2471, 0.2653]], "relaxed_in": "r²SCAN", "starting_structure": "a calculated one, made by putting other elements into a structure from the Materials Project or the Crystallography Open Database and relaxing it with the learned potential PET-OMat"}, "ground_state": {"method": "r²SCAN", "program": "our DFT code", "energy_above_hull_meV_per_atom": 22, "magnetic_order": "none"}, "notes_on_the_results": {"notes": ["VASP then ran HSE06 on three of the defect's structures and on the perfect cell, with the atoms held. Those are the states that were stable in r²SCAN or might become so, and the hybrid hasn't tested any other charge. The valence-band top is the perfect cell's highest level, moved by r²SCAN's step from its k-point to the true top, and the gap of 1.6 eV is HSE06's by our DFT code. These values leave out spin–orbit coupling, which narrows the ground state's gap by 0.02 eV.", "A carrier that is widely spread in r²SCAN isn't shown to be localised in the hybrid. In so small a cell its exchange with itself and the size correction then make its level too deep, so that isn't settled. In our tests such acceptors came out 0.15 to 0.35 eV deeper than measured.", "As the Fermi level rises through the gap, the defect's charge goes from 0 to −1. (0/−1) isn't settled, and came out 0.22 eV above the valence-band top and 1.37 eV below the conduction-band bottom. No positive state was found to be stable in the gap (though the crossing (+1/0) lies only 0.08 eV inside the valence band).", "Counting from the valence-band top, the study from r²SCAN's energies, in the same gap, has (0/−1) at 0.08 eV.", "At a charge of −1, it has 4 S at 2.27 Å, where Sn had 4 S at 2.42 Å. At a charge of 0, with one unpaired electron and 50% of the atoms' spin on five S and two Ag, it has 4 S at 2.27 Å, where Sn had 4 S at 2.42 Å.", "The remaining notes are on the crystal's structure and ground state.", "Another structure of this formula, one from Alexandria in space group I-4, lies 17 meV per atom below the crystal."], "on_the_method": {"known_error": "Only two deep acceptors' levels were checked, which were 0.06 and 0.13 eV deeper than measured."}}, "run_times": {"this_property": ["Our DFT code, r²SCAN single point (8 atoms, 48 k-points): 9 s on 4 vCPUs (Intel Xeon).", "Our DFT code, HSE06 single point with band energies (8 atoms, 5×5×5 k-mesh, bands at 3 k-points): 49 s on 16 vCPUs (AMD EPYC).", "Our DFT code, r²SCAN single point with band energies (8 atoms, 5×5×5 k-mesh, bands at 4 k-points): 13 s on 4 vCPUs (Intel Xeon).", "Our DFT code, r²SCAN DFPT Γ-point phonons, permittivity and Born charges with their ground state (8 atoms, 128 k-points, further k-points of its own for the field's response): 35 s on 16 vCPUs (AMD EPYC).", "pydefect, finite-size charge corrections, 15 runs: 2 to 4 s each on 4 vCPUs, summing to 43 s.", "Its runs, timed or not, include those on the perfect crystal, and the semilocal search for the defect's structures."]}}